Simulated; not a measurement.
{"material": "amorphous Sc₀.₈La₀.₂O₁.₀₉N₀.₂₇ on GaN", "family": "amorphous insulators on GaN and silicon carbide", "design": {"channel": "GaN", "host": "Sc", "guest": "La", "share": 0.2, "nitrogen": 0.2}, "what": "one periodic stack of amorphous Sc₀.₈La₀.₂O₁.₀₉N₀.₂₇ and GaN(0001), with two interfaces", "formula": "Ga120La9Sc37H18N134O57", "method": "Quenched from the melt with the learned potential PET-MAD, and partly relaxed in r²SCAN with the channel's inner planes held. The barriers use this stack's line-up, HSE06 edges for the channel, and dielectric-dependent PBE0 edges for the vibrating glass. The channel is two mirrored halves, whose backs are capped with hydrogen and face each other across a gap.", "check_against_measurements": {"summary": "Barriers for holes were compared with 18 photoemission values from three groups, mostly of simple oxides on GaN. A change of insulator within one group's values was 0.63 eV off, against 1.03 eV for predicting no change, but among the metal oxides alone it was hardly better than predicting no change. Barriers for electrons failed the same check (1.6 eV off, no better than no change), and oxynitrides, the interface's own dipole and the other properties are unchecked.", "properties": {"barrier for holes": {"bar": "missed, with an error in a change of 0.63 eV, where 0.5 was allowed and predicting no change gives 1.03", "least_change_taken_as_resolved": "0.65 eV"}}, "failed": {"barrier for electrons": "an error in a change of 1.63 eV, against a bar of 0.50 and 1.60 for predicting no change"}}, "known_limit": "Against 12 measured cases on GaN and SiC, ten of this method's conduction edges were within about 0.8 eV, as often high as low. MgO's was about 3 eV too low, and that of an oxide of Al and Ti 1.5 eV too high. So a change in the barrier for electrons between insulators was no better than predicting none.", "caveats": ["By our own rule, a cell is partly crystallised if its cations' strongest Bragg peak is over half a perfect crystal's. Glassy ones have 0.15 to 0.4 of it, and some lie between.", "The hybrid's gaps of these glasses can miss those of real films by about 2 eV either way. Silica's is 9.9 eV against a measured 8.9 (Afanas'ev and Stesmans, 2000), and MgO's barriers on GaN are 2.3 eV for holes and 0.1 for electrons, against a measured 1.2 and 2.8 (Supardan and colleagues, 2019)."], "quench_ps": 14.1, "partly_crystallised": false, "strongest_bragg_peak_of_the_cations": 0.28, "barriers_ev": {"electrons": 0.947, "holes": 0.083}, "r2scan_gap_at_one_k_point_ev": 1.686, "largest_force_left_ev_angstrom": 0.308, "structure_from_learned_potential": {"lattice_angstrom": [[9.567, 5.524, 0.0], [-9.567, 5.524, 0.0], [0.0, 0.0, 46.314]], "sites_fractional": [["Ga", 0.9998, 0.4995, 0.605], ["Ga", 0.1661, 0.8325, 0.6061], ["Ga", 0.9991, 0.0005, 0.6052], ["Ga", 0.165, 0.3308, 0.6055], ["Ga", 0.3326, 0.6651, 0.6071], ["Ga", 0.3314, 0.1657, 0.6058], ["Ga", 0.4981, 0.4994, 0.6074], ["Ga", 0.664, 0.8311, 0.6054], ["Ga", 0.4972, 0.9982, 0.6046], ["Ga", 0.6654, 0.3322, 0.6049], ["Ga", 0.8329, 0.665, 0.6043], ["Ga", 0.8323, 0.165, 0.605], ["N", 0.167, 0.6656, 0.5921], ["N", 0.3313, 0.9993, 0.5919], ["N", 0.1657, 0.1657, 0.5917], ["N", 0.3324, 0.4988, 0.5928], ["N", 0.4975, 0.8309, 0.5922], ["N", 0.4991, 0.334, 0.5923], ["N", 0.6642, 0.6643, 0.5923], ["N", 0.8305, 0.9981, 0.5916], ["N", 0.6652, 0.1651, 0.5918], ["N", 0.8327, 0.4982, 0.5915], ["N", 0.0, 0.8335, 0.592], ["N", 0.999, 0.3321, 0.5919], ["Ga", 0.1672, 0.6667, 0.5499], ["Ga", 0.3328, 0.9999, 0.5497], ["Ga", 0.1667, 0.1666, 0.5496], ["Ga", 0.3336, 0.5002, 0.5502], ["Ga", 0.4994, 0.8326, 0.5498], ["Ga", 0.4998, 0.3338, 0.55], ["Ga", 0.6658, 0.666, 0.5498], ["Ga", 0.8329, 0.9996, 0.5495], ["Ga", 0.6666, 0.1665, 0.5495], ["Ga", 0.8334, 0.4997, 0.5494], ["Ga", 0.0005, 0.8337, 0.5497], ["Ga", 0.0001, 0.3332, 0.5496], ["N", 0.0, 0.5, 0.5359], ["N", 0.1667, 0.8333, 0.5359], ["N", 0.0, 0.0, 0.5359], ["N", 0.1667, 0.3333, 0.5359], ["N", 0.3333, 0.6667, 0.5359], ["N", 0.3333, 0.1667, 0.5359], ["N", 0.5, 0.5, 0.5359], ["N", 0.6667, 0.8333, 0.5359], ["N", 0.5, 0.0, 0.5359], ["N", 0.6667, 0.3333, 0.5359], ["N", 0.8333, 0.6667, 0.5359], ["N", 0.8333, 0.1667, 0.5359], ["Ga", 0.0, 0.5, 0.4937], ["Ga", 0.1667, 0.8333, 0.4937], ["Ga", 0.0, 0.0, 0.4937], ["Ga", 0.1667, 0.3333, 0.4937], ["Ga", 0.3333, 0.6667, 0.4937], ["Ga", 0.3333, 0.1667, 0.4937], ["Ga", 0.5, 0.5, 0.4937], ["Ga", 0.6667, 0.8333, 0.4937], ["Ga", 0.5, 0.0, 0.4937], ["Ga", 0.6667, 0.3333, 0.4937], ["Ga", 0.8333, 0.6667, 0.4937], ["Ga", 0.8333, 0.1667, 0.4937], ["N", 0.1667, 0.6667, 0.4798], ["N", 0.3333, 1.0, 0.4798], ["N", 0.1667, 0.1667, 0.4798], ["N", 0.3333, 0.5, 0.4798], ["N", 0.5, 0.8333, 0.4798], ["N", 0.5, 0.3333, 0.4798], ["N", 0.6667, 0.6667, 0.4798], ["N", 0.8333, 1.0, 0.4798], ["N", 0.6667, 0.1667, 0.4798], ["N", 0.8333, 0.5, 0.4798], ["N", 0.0, 0.8333, 0.4798], ["N", 1.0, 0.3333, 0.4798], ["Ga", 0.1667, 0.6667, 0.4376], ["Ga", 0.3333, 1.0, 0.4376], ["Ga", 0.1667, 0.1667, 0.4376], ["Ga", 0.3333, 0.5, 0.4376], ["Ga", 0.5, 0.8333, 0.4376], ["Ga", 0.5, 0.3333, 0.4376], ["Ga", 0.6667, 0.6667, 0.4376], ["Ga", 0.8333, 1.0, 0.4376], ["Ga", 0.6667, 0.1667, 0.4376], ["Ga", 0.8333, 0.5, 0.4376], ["Ga", 0.0, 0.8333, 0.4376], ["Ga", 1.0, 0.3333, 0.4376], ["N", 0.0, 0.5, 0.4238], ["N", 0.1667, 0.8333, 0.4238], ["N", 0.0, 0.0, 0.4238], ["N", 0.1667, 0.3333, 0.4238], ["N", 0.3333, 0.6667, 0.4238], ["N", 0.3333, 0.1667, 0.4238], ["N", 0.5, 0.5, 0.4238], ["N", 0.6667, 0.8333, 0.4238], ["N", 0.5, 0.0, 0.4238], ["N", 0.6667, 0.3333, 0.4238], ["N", 0.8333, 0.6667, 0.4238], ["N", 0.8333, 0.1667, 0.4238], ["Ga", 0.0, 0.5, 0.3815], ["Ga", 0.1667, 0.8333, 0.3815], ["Ga", 0.0, 0.0, 0.3815], ["Ga", 0.1667, 0.3333, 0.3815], ["Ga", 0.3333, 0.6667, 0.3815], ["Ga", 0.3333, 0.1667, 0.3815], ["Ga", 0.5, 0.5, 0.3815], ["Ga", 0.6667, 0.8333, 0.3815], ["Ga", 0.5, 0.0, 0.3815], ["Ga", 0.6667, 0.3333, 0.3815], ["Ga", 0.8333, 0.6667, 0.3815], ["Ga", 0.8333, 0.1667, 0.3815], ["N", 0.1667, 0.6667, 0.3677], ["N", 0.3333, 1.0, 0.3677], ["N", 0.1667, 0.1667, 0.3677], ["N", 0.3333, 0.5, 0.3677], ["N", 0.5, 0.8333, 0.3677], ["N", 0.5, 0.3333, 0.3677], ["N", 0.6667, 0.6667, 0.3677], ["N", 0.8333, 1.0, 0.3677], ["N", 0.6667, 0.1667, 0.3677], ["N", 0.8333, 0.5, 0.3677], ["N", 0.0, 0.8333, 0.3677], ["N", 1.0, 0.3333, 0.3677], ["H", 0.3333, 1.0, 0.3457], ["H", 0.1667, 0.1667, 0.3457], ["H", 0.3333, 0.5, 0.3457], ["H", 0.5, 0.8333, 0.3457], ["H", 0.6667, 0.6667, 0.3457], ["H", 0.6667, 0.1667, 0.3457], ["H", 0.8333, 0.5, 0.3457], ["H", 0.0, 0.8333, 0.3457], ["H", 1.0, 0.3333, 0.3457], ["Ga", 0.0198, 0.5072, 0.0031], ["Ga", 0.1627, 0.8282, 0.9982], ["Ga", 0.0019, 0.0011, 0.9982], ["Ga", 0.1411, 0.3282, 0.996], ["Ga", 0.3184, 0.654, 0.0013], ["Ga", 0.3332, 0.1711, 0.0005], ["Ga", 0.4992, 0.4964, 0.9979], ["Ga", 0.6682, 0.833, 0.0012], ["Ga", 0.5024, 0.9982, 0.9967], ["Ga", 0.6727, 0.33, 0.997], ["Ga", 0.8349, 0.6666, 0.0052], ["Ga", 0.8497, 0.1739, 0.0], ["N", 0.17, 0.677, 0.0173], ["N", 0.3326, 0.9996, 0.0121], ["N", 0.1644, 0.1711, 0.0124], ["N", 0.3286, 0.4896, 0.0115], ["N", 0.4941, 0.8255, 0.0123], ["N", 0.5081, 0.3352, 0.0126], ["N", 0.6657, 0.6628, 0.0137], ["N", 0.8357, 0.9998, 0.0139], ["N", 0.6724, 0.1646, 0.012], ["N", 0.841, 0.5006, 0.0111], ["N", 1.0, 0.8342, 0.0135], ["N", 0.9996, 0.3401, 0.0182], ["Ga", 0.1675, 0.6686, 0.058], ["Ga", 0.3335, 0.9995, 0.0549], ["Ga", 0.1662, 0.1681, 0.0551], ["Ga", 0.3319, 0.4973, 0.0549], ["Ga", 0.4985, 0.8328, 0.0554], ["Ga", 0.5014, 0.3337, 0.0553], ["Ga", 0.665, 0.6659, 0.0566], ["Ga", 0.8345, 0.0007, 0.056], ["Ga", 0.6676, 0.166, 0.0549], ["Ga", 0.834, 0.4981, 0.0561], ["Ga", 0.0021, 0.8354, 0.0563], ["Ga", 0.0007, 0.3335, 0.0582], ["N", 0.0, 0.5, 0.0699], ["N", 0.1667, 0.8333, 0.0699], ["N", 0.0, 0.0, 0.0699], ["N", 0.1667, 0.3333, 0.0699], ["N", 0.3333, 0.6667, 0.0699], ["N", 0.3333, 0.1667, 0.0699], ["N", 0.5, 0.5, 0.0699], ["N", 0.6667, 0.8333, 0.0699], ["N", 0.5, 0.0, 0.0699], ["N", 0.6667, 0.3333, 0.0699], ["N", 0.8333, 0.6667, 0.0699], ["N", 0.8333, 0.1667, 0.0699], ["Ga", 0.0, 0.5, 0.1122], ["Ga", 0.1667, 0.8333, 0.1122], ["Ga", 0.0, 0.0, 0.1122], ["Ga", 0.1667, 0.3333, 0.1122], ["Ga", 0.3333, 0.6667, 0.1122], ["Ga", 0.3333, 0.1667, 0.1122], ["Ga", 0.5, 0.5, 0.1122], ["Ga", 0.6667, 0.8333, 0.1122], ["Ga", 0.5, 0.0, 0.1122], ["Ga", 0.6667, 0.3333, 0.1122], ["Ga", 0.8333, 0.6667, 0.1122], ["Ga", 0.8333, 0.1667, 0.1122], ["N", 0.1667, 0.6667, 0.126], ["N", 0.3333, 1.0, 0.126], ["N", 0.1667, 0.1667, 0.126], ["N", 0.3333, 0.5, 0.126], ["N", 0.5, 0.8333, 0.126], ["N", 0.5, 0.3333, 0.126], ["N", 0.6667, 0.6667, 0.126], ["N", 0.8333, 1.0, 0.126], ["N", 0.6667, 0.1667, 0.126], ["N", 0.8333, 0.5, 0.126], ["N", 0.0, 0.8333, 0.126], ["N", 1.0, 0.3333, 0.126], ["Ga", 0.1667, 0.6667, 0.1682], ["Ga", 0.3333, 1.0, 0.1682], ["Ga", 0.1667, 0.1667, 0.1682], ["Ga", 0.3333, 0.5, 0.1682], ["Ga", 0.5, 0.8333, 0.1682], ["Ga", 0.5, 0.3333, 0.1682], ["Ga", 0.6667, 0.6667, 0.1682], ["Ga", 0.8333, 1.0, 0.1682], ["Ga", 0.6667, 0.1667, 0.1682], ["Ga", 0.8333, 0.5, 0.1682], ["Ga", 0.0, 0.8333, 0.1682], ["Ga", 1.0, 0.3333, 0.1682], ["N", 0.0, 0.5, 0.1821], ["N", 0.1667, 0.8333, 0.1821], ["N", 0.0, 0.0, 0.1821], ["N", 0.1667, 0.3333, 0.1821], ["N", 0.3333, 0.6667, 0.1821], ["N", 0.3333, 0.1667, 0.1821], ["N", 0.5, 0.5, 0.1821], ["N", 0.6667, 0.8333, 0.1821], ["N", 0.5, 0.0, 0.1821], ["N", 0.6667, 0.3333, 0.1821], ["N", 0.8333, 0.6667, 0.1821], ["N", 0.8333, 0.1667, 0.1821], ["Ga", 0.0, 0.5, 0.2243], ["Ga", 0.1667, 0.8333, 0.2243], ["Ga", 0.0, 0.0, 0.2243], ["Ga", 0.1667, 0.3333, 0.2243], ["Ga", 0.3333, 0.6667, 0.2243], ["Ga", 0.3333, 0.1667, 0.2243], ["Ga", 0.5, 0.5, 0.2243], ["Ga", 0.6667, 0.8333, 0.2243], ["Ga", 0.5, 0.0, 0.2243], ["Ga", 0.6667, 0.3333, 0.2243], ["Ga", 0.8333, 0.6667, 0.2243], ["Ga", 0.8333, 0.1667, 0.2243], ["N", 0.1667, 0.6667, 0.2381], ["N", 0.3333, 1.0, 0.2381], ["N", 0.1667, 0.1667, 0.2381], ["N", 0.3333, 0.5, 0.2381], ["N", 0.5, 0.8333, 0.2381], ["N", 0.5, 0.3333, 0.2381], ["N", 0.6667, 0.6667, 0.2381], ["N", 0.8333, 1.0, 0.2381], ["N", 0.6667, 0.1667, 0.2381], ["N", 0.8333, 0.5, 0.2381], ["N", 0.0, 0.8333, 0.2381], ["N", 1.0, 0.3333, 0.2381], ["H", 0.3333, 1.0, 0.2602], ["H", 0.1667, 0.1667, 0.2602], ["H", 0.3333, 0.5, 0.2602], ["H", 0.5, 0.8333, 0.2602], ["H", 0.6667, 0.6667, 0.2602], ["H", 0.6667, 0.1667, 0.2602], ["H", 0.8333, 0.5, 0.2602], ["H", 0.0, 0.8333, 0.2602], ["H", 1.0, 0.3333, 0.2602], ["O", 0.6761, 0.5601, 0.7608], ["Sc", 0.8508, 0.569, 0.902], ["Sc", 0.3201, 0.9891, 0.9471], ["O", 0.4972, 0.8306, 0.6915], ["Sc", 0.658, 0.6737, 0.9344], ["O", 0.0047, 0.0058, 0.8442], ["O", 0.8103, 0.5604, 0.8553], ["Sc", 0.5457, 0.8314, 0.8196], ["O", 0.6633, 0.831, 0.6458], ["O", 0.1669, 0.8173, 0.6458], ["O", 0.251, 0.7604, 0.7824], ["O", 0.1558, 0.1815, 0.6999], ["La", 0.5651, 0.5087, 0.8528], ["N", 0.9721, 0.241, 0.9656], ["Sc", 0.5296, 0.1951, 0.8361], ["N", 0.837, 0.8662, 0.7484], ["O", 0.8355, 0.499, 0.6932], ["Sc", 0.1578, 0.6942, 0.8663], ["Sc", 0.3455, 0.1905, 0.7858], ["O", 0.9963, 0.4962, 0.6456], ["O", 0.7518, 0.9706, 0.7996], ["O", 0.2454, 0.0085, 0.9095], ["Sc", 0.7196, 0.7566, 0.7833], ["Sc", 0.9866, 0.1193, 0.9317], ["O", 0.486, 0.6371, 0.7282], ["N", 0.2787, 0.3168, 0.7679], ["Sc", 0.4945, 0.6491, 0.6824], ["Sc", 0.8004, 0.0145, 0.7344], ["O", 0.6679, 0.3306, 0.6454], ["O", 0.4991, 0.3263, 0.6912], ["N", 0.7978, 0.1058, 0.9156], ["Sc", 0.9431, 0.7873, 0.8456], ["Sc", 0.1661, 0.4984, 0.6701], ["O", 0.6099, 0.9991, 0.7491], ["O", 0.9206, 0.5275, 0.7881], ["O", 0.4961, 0.4971, 0.6482], ["Sc", 0.3273, 0.8336, 0.6716], ["O", 0.2512, 0.6339, 0.9013], ["O", 0.1244, 0.2519, 0.9004], ["O", 0.6859, 0.6637, 0.6914], ["O", 0.8343, 0.6627, 0.6445], ["La", 0.7966, 0.9726, 0.873], ["N", 0.9623, 0.467, 0.9137], ["O", 0.9998, 0.709, 0.7419], ["O", 0.3354, 0.485, 0.8661], ["N", 0.5021, 0.9985, 0.9558], ["O", 0.4834, 0.2632, 0.8733], ["Sc", 0.1563, 0.3186, 0.7349], ["La", 0.2111, 0.1203, 0.8735], ["O", 0.1586, 0.3231, 0.646], ["Sc", 0.4823, 0.1556, 0.6697], ["O", 0.5246, 0.5068, 0.9578], ["N", 0.8904, 0.7884, 0.8038], ["Sc", 0.1344, 0.623, 0.937], ["Sc", 0.8346, 0.8339, 0.6661], ["Sc", 0.6948, 0.1156, 0.7897], ["O", 0.3181, 0.0877, 0.8271], ["O", 0.0692, 0.4837, 0.8493], ["Sc", 0.6311, 0.9446, 0.9367], ["Sc", 0.9998, 0.1622, 0.6709], ["O", 0.0254, 0.7434, 0.8902], ["Sc", 0.0031, 0.6714, 0.6698], ["La", 0.9676, 0.4804, 0.7371], ["N", 0.148, 0.7995, 0.957], ["Sc", 0.6561, 0.9913, 0.6685], ["N", 0.478, 0.6623, 0.7888], ["La", 0.3889, 0.7638, 0.7414], ["La", 0.5133, 0.3196, 0.9288], ["O", 0.9514, 0.9565, 0.9019], ["Sc", 0.4657, 0.5097, 0.7595], ["Sc", 0.8458, 0.2898, 0.9382], ["O", 0.0194, 0.9927, 0.9588], ["O", 0.1636, 0.6624, 0.6934], ["Sc", 0.0372, 0.7491, 0.7852], ["O", 0.3384, 0.1736, 0.6455], ["N", 0.6235, 0.7557, 0.8505], ["O", 0.1738, 0.9883, 0.7731], ["O", 0.6858, 0.8318, 0.9618], ["N", 0.3726, 0.0032, 0.703], ["O", 0.668, 0.1669, 0.6914], ["Sc", 0.4368, 0.6926, 0.8769], ["O", 0.4931, 0.9955, 0.6452], ["O", 0.3309, 0.6606, 0.6476], ["Sc", 0.3088, 0.8932, 0.817], ["O", 0.8443, 0.6832, 0.9369], ["O", 0.1697, 0.5408, 0.972], ["O", 0.8237, 0.9991, 0.6913], ["O", 0.3463, 0.1762, 0.9608], ["O", 0.8301, 0.1658, 0.6457], ["O", 0.9713, 0.8144, 0.6927], ["Sc", 0.3266, 0.3186, 0.6721], ["Sc", 0.6803, 0.3881, 0.7796], ["N", 0.528, 0.0196, 0.8149], ["O", 0.9833, 0.005, 0.6449], ["Sc", 0.6614, 0.4887, 0.6704], ["O", 0.5874, 0.7897, 0.9082], ["O", 0.6977, 0.3341, 0.9563], ["N", 0.3498, 0.7563, 0.8436], ["O", 0.1779, 0.5052, 0.7515], ["O", 0.6366, 0.5295, 0.902], ["O", 0.3048, 0.4701, 0.6929], ["Sc", 0.8218, 0.7009, 0.7269], ["La", 0.2387, 0.5547, 0.8047], ["O", 0.7502, 0.2836, 0.7548], ["Sc", 0.5653, 0.1394, 0.7301], ["Sc", 0.1408, 0.4271, 0.8862], ["Sc", 0.9008, 0.4812, 0.83], ["O", 0.9964, 0.3365, 0.6939], ["O", 0.9675, 0.1761, 0.7519], ["Sc", 0.8312, 0.3299, 0.6697], ["Sc", 0.0261, 0.8595, 0.9287], ["La", 0.1619, 0.9774, 0.721], ["N", 0.0953, 0.7543, 0.8306], ["La", 0.9994, 0.0377, 0.7929], ["O", 0.5274, 0.3501, 0.8106], ["O", 0.7379, 0.2944, 0.817], ["O", 0.4957, 0.2258, 0.759]]}, "structure_after_r2scan": {"lattice_angstrom": [[9.567, 5.524, 0.0], [-9.567, 5.524, 0.0], [0.0, 0.0, 46.314]], "sites_fractional": [["Ga", 0.9991, 0.4989, 0.6056], ["Ga", 0.1656, 0.8317, 0.6067], ["Ga", 0.9986, 0.9999, 0.6059], ["Ga", 0.1643, 0.33, 0.6061], ["Ga", 0.3319, 0.6645, 0.6077], ["Ga", 0.3309, 0.1651, 0.6063], ["Ga", 0.4975, 0.4986, 0.6079], ["Ga", 0.6636, 0.8307, 0.6061], ["Ga", 0.4965, 0.9975, 0.6053], ["Ga", 0.6646, 0.3315, 0.6054], ["Ga", 0.8324, 0.6647, 0.6049], ["Ga", 0.8316, 0.1642, 0.6057], ["N", 0.1665, 0.6651, 0.5924], ["N", 0.3309, 0.9987, 0.5923], ["N", 0.1653, 0.1652, 0.5921], ["N", 0.3318, 0.4982, 0.5931], ["N", 0.4971, 0.8305, 0.5925], ["N", 0.4986, 0.3335, 0.5925], ["N", 0.6638, 0.664, 0.5926], ["N", 0.8302, 0.9976, 0.5919], ["N", 0.6646, 0.1645, 0.5922], ["N", 0.8322, 0.4978, 0.5918], ["N", 0.9997, 0.8331, 0.5924], ["N", 0.9984, 0.3314, 0.5923], ["Ga", 0.1672, 0.6667, 0.5502], ["Ga", 0.3328, 0.9999, 0.55], ["Ga", 0.1666, 0.1666, 0.5499], ["Ga", 0.3335, 0.5001, 0.5505], ["Ga", 0.4994, 0.8326, 0.5501], ["Ga", 0.4997, 0.3338, 0.5502], ["Ga", 0.6658, 0.6661, 0.5501], ["Ga", 0.8329, 0.9997, 0.5499], ["Ga", 0.6665, 0.1664, 0.5498], ["Ga", 0.8334, 0.4997, 0.5497], ["Ga", 0.0005, 0.8337, 0.55], ["Ga", 1.0, 0.3332, 0.5499], ["N", 0.0, 0.5, 0.5359], ["N", 0.1667, 0.8333, 0.5359], ["N", 0.0, 0.0, 0.5359], ["N", 0.1667, 0.3333, 0.5359], ["N", 0.3333, 0.6667, 0.5359], ["N", 0.3333, 0.1667, 0.5359], ["N", 0.5, 0.5, 0.5359], ["N", 0.6667, 0.8333, 0.5359], ["N", 0.5, 0.0, 0.5359], ["N", 0.6667, 0.3333, 0.5359], ["N", 0.8333, 0.6667, 0.5359], ["N", 0.8333, 0.1667, 0.5359], ["Ga", 0.0, 0.5, 0.4937], ["Ga", 0.1667, 0.8333, 0.4937], ["Ga", 0.0, 0.0, 0.4937], ["Ga", 0.1667, 0.3333, 0.4937], ["Ga", 0.3333, 0.6667, 0.4937], ["Ga", 0.3333, 0.1667, 0.4937], ["Ga", 0.5, 0.5, 0.4937], ["Ga", 0.6667, 0.8333, 0.4937], ["Ga", 0.5, 0.0, 0.4937], ["Ga", 0.6667, 0.3333, 0.4937], ["Ga", 0.8333, 0.6667, 0.4937], ["Ga", 0.8333, 0.1667, 0.4937], ["N", 0.1667, 0.6667, 0.4798], ["N", 0.3333, 1.0, 0.4798], ["N", 0.1667, 0.1667, 0.4798], ["N", 0.3333, 0.5, 0.4798], ["N", 0.5, 0.8333, 0.4798], ["N", 0.5, 0.3333, 0.4798], ["N", 0.6667, 0.6667, 0.4798], ["N", 0.8333, 1.0, 0.4798], ["N", 0.6667, 0.1667, 0.4798], ["N", 0.8333, 0.5, 0.4798], ["N", 0.0, 0.8333, 0.4798], ["N", 1.0, 0.3333, 0.4798], ["Ga", 0.1667, 0.6667, 0.4376], ["Ga", 0.3333, 1.0, 0.4376], ["Ga", 0.1667, 0.1667, 0.4376], ["Ga", 0.3333, 0.5, 0.4376], ["Ga", 0.5, 0.8333, 0.4376], ["Ga", 0.5, 0.3333, 0.4376], ["Ga", 0.6667, 0.6667, 0.4376], ["Ga", 0.8333, 1.0, 0.4376], ["Ga", 0.6667, 0.1667, 0.4376], ["Ga", 0.8333, 0.5, 0.4376], ["Ga", 0.0, 0.8333, 0.4376], ["Ga", 1.0, 0.3333, 0.4376], ["N", 0.0, 0.5, 0.4238], ["N", 0.1667, 0.8333, 0.4238], ["N", 0.0, 0.0, 0.4238], ["N", 0.1667, 0.3333, 0.4238], ["N", 0.3333, 0.6667, 0.4238], ["N", 0.3333, 0.1667, 0.4238], ["N", 0.5, 0.5, 0.4238], ["N", 0.6667, 0.8333, 0.4238], ["N", 0.5, 0.0, 0.4238], ["N", 0.6667, 0.3333, 0.4238], ["N", 0.8333, 0.6667, 0.4238], ["N", 0.8333, 0.1667, 0.4238], ["Ga", 0.0, 0.5, 0.3815], ["Ga", 0.1667, 0.8333, 0.3815], ["Ga", 0.0, 0.0, 0.3815], ["Ga", 0.1667, 0.3333, 0.3815], ["Ga", 0.3333, 0.6667, 0.3815], ["Ga", 0.3333, 0.1667, 0.3815], ["Ga", 0.5, 0.5, 0.3815], ["Ga", 0.6667, 0.8333, 0.3815], ["Ga", 0.5, 0.0, 0.3815], ["Ga", 0.6667, 0.3333, 0.3815], ["Ga", 0.8333, 0.6667, 0.3815], ["Ga", 0.8333, 0.1667, 0.3815], ["N", 0.1667, 0.6667, 0.3677], ["N", 0.3333, 1.0, 0.3677], ["N", 0.1667, 0.1667, 0.3677], ["N", 0.3333, 0.5, 0.3677], ["N", 0.5, 0.8333, 0.3677], ["N", 0.5, 0.3333, 0.3677], ["N", 0.6667, 0.6667, 0.3677], ["N", 0.8333, 1.0, 0.3677], ["N", 0.6667, 0.1667, 0.3677], ["N", 0.8333, 0.5, 0.3677], ["N", 0.0, 0.8333, 0.3677], ["N", 1.0, 0.3333, 0.3677], ["H", 0.3333, 1.0, 0.3457], ["H", 0.1667, 0.1667, 0.3457], ["H", 0.3333, 0.5, 0.3457], ["H", 0.5, 0.8333, 0.3457], ["H", 0.6667, 0.6667, 0.3457], ["H", 0.6667, 0.1667, 0.3457], ["H", 0.8333, 0.5, 0.3457], ["H", 0.0, 0.8333, 0.3457], ["H", 1.0, 0.3333, 0.3457], ["Ga", 0.0196, 0.5074, 0.0023], ["Ga", 0.1653, 0.831, 0.9991], ["Ga", 0.0034, 0.0021, 0.9994], ["Ga", 0.1536, 0.3345, 0.999], ["Ga", 0.3183, 0.6568, 0.0008], ["Ga", 0.3352, 0.1735, 0.0011], ["Ga", 0.5071, 0.5067, 0.9984], ["Ga", 0.6721, 0.838, 0.0011], ["Ga", 0.5027, 0.0027, 0.9967], ["Ga", 0.6761, 0.3352, 0.9973], ["Ga", 0.8401, 0.6715, 0.9961], ["Ga", 0.848, 0.1738, 1.0], ["N", 0.1704, 0.6766, 0.0173], ["N", 0.3344, 0.0031, 0.0127], ["N", 0.1668, 0.1732, 0.0131], ["N", 0.3337, 0.4961, 0.0119], ["N", 0.496, 0.8289, 0.0117], ["N", 0.51, 0.34, 0.0123], ["N", 0.6737, 0.6697, 0.0129], ["N", 0.8384, 0.0028, 0.0146], ["N", 0.6728, 0.1682, 0.0122], ["N", 0.8434, 0.5052, 0.0105], ["N", 0.0004, 0.8342, 0.0133], ["N", 0.0034, 0.3407, 0.0175], ["Ga", 0.1672, 0.6685, 0.0578], ["Ga", 0.3333, 0.9994, 0.0552], ["Ga", 0.166, 0.1674, 0.0557], ["Ga", 0.3329, 0.4986, 0.0554], ["Ga", 0.4989, 0.8331, 0.055], ["Ga", 0.502, 0.3345, 0.0552], ["Ga", 0.6683, 0.6668, 0.0554], ["Ga", 0.8343, 0.0007, 0.0562], ["Ga", 0.6677, 0.1666, 0.055], ["Ga", 0.8347, 0.5011, 0.0548], ["Ga", 0.9996, 0.8328, 0.0554], ["Ga", 0.0002, 0.334, 0.0578], ["N", 0.0, 0.5, 0.0699], ["N", 0.1667, 0.8333, 0.0699], ["N", 0.0, 0.0, 0.0699], ["N", 0.1667, 0.3333, 0.0699], ["N", 0.3333, 0.6667, 0.0699], ["N", 0.3333, 0.1667, 0.0699], ["N", 0.5, 0.5, 0.0699], ["N", 0.6667, 0.8333, 0.0699], ["N", 0.5, 0.0, 0.0699], ["N", 0.6667, 0.3333, 0.0699], ["N", 0.8333, 0.6667, 0.0699], ["N", 0.8333, 0.1667, 0.0699], ["Ga", 0.0, 0.5, 0.1122], ["Ga", 0.1667, 0.8333, 0.1122], ["Ga", 0.0, 0.0, 0.1122], ["Ga", 0.1667, 0.3333, 0.1122], ["Ga", 0.3333, 0.6667, 0.1122], ["Ga", 0.3333, 0.1667, 0.1122], ["Ga", 0.5, 0.5, 0.1122], ["Ga", 0.6667, 0.8333, 0.1122], ["Ga", 0.5, 0.0, 0.1122], ["Ga", 0.6667, 0.3333, 0.1122], ["Ga", 0.8333, 0.6667, 0.1122], ["Ga", 0.8333, 0.1667, 0.1122], ["N", 0.1667, 0.6667, 0.126], ["N", 0.3333, 1.0, 0.126], ["N", 0.1667, 0.1667, 0.126], ["N", 0.3333, 0.5, 0.126], ["N", 0.5, 0.8333, 0.126], ["N", 0.5, 0.3333, 0.126], ["N", 0.6667, 0.6667, 0.126], ["N", 0.8333, 1.0, 0.126], ["N", 0.6667, 0.1667, 0.126], ["N", 0.8333, 0.5, 0.126], ["N", 0.0, 0.8333, 0.126], ["N", 1.0, 0.3333, 0.126], ["Ga", 0.1667, 0.6667, 0.1682], ["Ga", 0.3333, 1.0, 0.1682], ["Ga", 0.1667, 0.1667, 0.1682], ["Ga", 0.3333, 0.5, 0.1682], ["Ga", 0.5, 0.8333, 0.1682], ["Ga", 0.5, 0.3333, 0.1682], ["Ga", 0.6667, 0.6667, 0.1682], ["Ga", 0.8333, 1.0, 0.1682], ["Ga", 0.6667, 0.1667, 0.1682], ["Ga", 0.8333, 0.5, 0.1682], ["Ga", 0.0, 0.8333, 0.1682], ["Ga", 1.0, 0.3333, 0.1682], ["N", 0.0, 0.5, 0.1821], ["N", 0.1667, 0.8333, 0.1821], ["N", 0.0, 0.0, 0.1821], ["N", 0.1667, 0.3333, 0.1821], ["N", 0.3333, 0.6667, 0.1821], ["N", 0.3333, 0.1667, 0.1821], ["N", 0.5, 0.5, 0.1821], ["N", 0.6667, 0.8333, 0.1821], ["N", 0.5, 0.0, 0.1821], ["N", 0.6667, 0.3333, 0.1821], ["N", 0.8333, 0.6667, 0.1821], ["N", 0.8333, 0.1667, 0.1821], ["Ga", 0.0, 0.5, 0.2243], ["Ga", 0.1667, 0.8333, 0.2243], ["Ga", 0.0, 0.0, 0.2243], ["Ga", 0.1667, 0.3333, 0.2243], ["Ga", 0.3333, 0.6667, 0.2243], ["Ga", 0.3333, 0.1667, 0.2243], ["Ga", 0.5, 0.5, 0.2243], ["Ga", 0.6667, 0.8333, 0.2243], ["Ga", 0.5, 0.0, 0.2243], ["Ga", 0.6667, 0.3333, 0.2243], ["Ga", 0.8333, 0.6667, 0.2243], ["Ga", 0.8333, 0.1667, 0.2243], ["N", 0.1667, 0.6667, 0.2381], ["N", 0.3333, 1.0, 0.2381], ["N", 0.1667, 0.1667, 0.2381], ["N", 0.3333, 0.5, 0.2381], ["N", 0.5, 0.8333, 0.2381], ["N", 0.5, 0.3333, 0.2381], ["N", 0.6667, 0.6667, 0.2381], ["N", 0.8333, 1.0, 0.2381], ["N", 0.6667, 0.1667, 0.2381], ["N", 0.8333, 0.5, 0.2381], ["N", 0.0, 0.8333, 0.2381], ["N", 1.0, 0.3333, 0.2381], ["H", 0.3333, 1.0, 0.2602], ["H", 0.1667, 0.1667, 0.2602], ["H", 0.3333, 0.5, 0.2602], ["H", 0.5, 0.8333, 0.2602], ["H", 0.6667, 0.6667, 0.2602], ["H", 0.6667, 0.1667, 0.2602], ["H", 0.8333, 0.5, 0.2602], ["H", 0.0, 0.8333, 0.2602], ["H", 1.0, 0.3333, 0.2602], ["O", 0.6727, 0.5592, 0.7628], ["Sc", 0.8499, 0.5444, 0.9032], ["Sc", 0.3165, 0.9953, 0.946], ["O", 0.4964, 0.8294, 0.6924], ["Sc", 0.678, 0.6946, 0.9351], ["O", 0.0042, 0.9983, 0.8482], ["O", 0.8178, 0.5552, 0.8584], ["Sc", 0.5343, 0.8182, 0.8217], ["O", 0.6625, 0.8309, 0.6464], ["O", 0.1653, 0.8159, 0.6464], ["O", 0.2449, 0.7565, 0.7838], ["O", 0.1534, 0.1813, 0.7012], ["La", 0.5708, 0.5026, 0.8555], ["N", 0.9465, 0.2241, 0.9639], ["Sc", 0.5282, 0.1893, 0.8379], ["N", 0.8301, 0.865, 0.7509], ["O", 0.8335, 0.4968, 0.6933], ["Sc", 0.1549, 0.6791, 0.8677], ["Sc", 0.3435, 0.1888, 0.7876], ["O", 0.9945, 0.4949, 0.6461], ["O", 0.745, 0.9623, 0.8036], ["O", 0.2181, 0.005, 0.9098], ["Sc", 0.7148, 0.7532, 0.7857], ["Sc", 0.9496, 0.0888, 0.9335], ["O", 0.4833, 0.6331, 0.7289], ["N", 0.2737, 0.3164, 0.7711], ["Sc", 0.4926, 0.6478, 0.6831], ["Sc", 0.7989, 0.0144, 0.7353], ["O", 0.6661, 0.3296, 0.6458], ["O", 0.4978, 0.3255, 0.692], ["N", 0.7696, 0.0856, 0.9135], ["Sc", 0.9405, 0.7839, 0.8473], ["Sc", 0.1643, 0.4974, 0.6707], ["O", 0.6095, 0.9987, 0.7507], ["O", 0.9196, 0.5228, 0.7892], ["O", 0.4951, 0.4957, 0.6486], ["Sc", 0.3254, 0.8324, 0.6726], ["O", 0.2384, 0.6129, 0.9021], ["O", 0.0802, 0.214, 0.9007], ["O", 0.6839, 0.6624, 0.6922], ["O", 0.8331, 0.6628, 0.6451], ["La", 0.7825, 0.9534, 0.8739], ["N", 0.9524, 0.4383, 0.9136], ["O", 0.992, 0.7059, 0.7435], ["O", 0.3247, 0.4501, 0.8716], ["N", 0.5016, 0.0113, 0.9559], ["O", 0.4875, 0.264, 0.8755], ["Sc", 0.1513, 0.3133, 0.7371], ["La", 0.2227, 0.1427, 0.8741], ["O", 0.1571, 0.3222, 0.6465], ["Sc", 0.4808, 0.1546, 0.6705], ["O", 0.5279, 0.5245, 0.958], ["N", 0.8861, 0.7829, 0.8063], ["Sc", 0.1249, 0.6197, 0.936], ["Sc", 0.8336, 0.8333, 0.6671], ["Sc", 0.6887, 0.1065, 0.7917], ["O", 0.3166, 0.0853, 0.8291], ["O", 0.063, 0.4686, 0.8502], ["Sc", 0.6058, 0.931, 0.9359], ["Sc", 0.9985, 0.1612, 0.6718], ["O", 0.0355, 0.7138, 0.9009], ["Sc", 0.0013, 0.6708, 0.6705], ["La", 0.9635, 0.4794, 0.7373], ["N", 0.157, 0.8025, 0.9582], ["Sc", 0.6545, 0.9898, 0.6694], ["N", 0.4713, 0.6589, 0.7893], ["La", 0.3914, 0.7647, 0.743], ["La", 0.51, 0.3353, 0.9321], ["O", 0.8736, 0.8756, 0.9091], ["Sc", 0.4633, 0.5076, 0.7605], ["Sc", 0.8193, 0.2649, 0.9379], ["O", 0.0249, 0.9953, 0.96], ["O", 0.1606, 0.6613, 0.6941], ["Sc", 0.0345, 0.7442, 0.7864], ["O", 0.3375, 0.173, 0.646], ["N", 0.6083, 0.7348, 0.8519], ["O", 0.1687, 0.9852, 0.7754], ["O", 0.6949, 0.8534, 0.9615], ["N", 0.3706, 0.0014, 0.704], ["O", 0.6661, 0.1654, 0.6922], ["Sc", 0.4214, 0.6648, 0.8788], ["O", 0.4916, 0.9943, 0.6459], ["O", 0.3288, 0.6595, 0.648], ["Sc", 0.3022, 0.887, 0.819], ["O", 0.8442, 0.6822, 0.9548], ["O", 0.1664, 0.5403, 0.9713], ["O", 0.8231, 0.9977, 0.6923], ["O", 0.3425, 0.1794, 0.9614], ["O", 0.8283, 0.1641, 0.6463], ["O", 0.9679, 0.8123, 0.6942], ["Sc", 0.3247, 0.317, 0.6728], ["Sc", 0.6781, 0.3851, 0.7808], ["N", 0.5211, 0.0116, 0.8168], ["O", 0.9824, 0.0041, 0.6455], ["Sc", 0.6598, 0.4877, 0.671], ["O", 0.5613, 0.7675, 0.9102], ["O", 0.6943, 0.3399, 0.9561], ["N", 0.3429, 0.7446, 0.8454], ["O", 0.1717, 0.4994, 0.7524], ["O", 0.6601, 0.5422, 0.9053], ["O", 0.3038, 0.47, 0.6931], ["Sc", 0.8155, 0.7006, 0.7283], ["La", 0.2285, 0.5438, 0.8036], ["O", 0.7477, 0.2829, 0.7554], ["Sc", 0.5658, 0.1401, 0.7312], ["Sc", 0.1139, 0.4024, 0.8893], ["Sc", 0.9006, 0.4753, 0.831], ["O", 0.9938, 0.3345, 0.6944], ["O", 0.9641, 0.1722, 0.7546], ["Sc", 0.8291, 0.3282, 0.6702], ["Sc", 0.0185, 0.8469, 0.9333], ["La", 0.1596, 0.9751, 0.7224], ["N", 0.0886, 0.744, 0.8332], ["La", 0.9945, 0.0324, 0.7951], ["O", 0.5279, 0.3458, 0.8125], ["O", 0.7355, 0.2874, 0.8184], ["O", 0.4927, 0.2241, 0.7605]]}, "definitions": "The barrier for holes is the channel's valence edge less the insulator's, and that for electrons is the insulator's conduction edge less the channel's. By our own rule, the glass's valence edge passes over one filled level for every 20 anions, which in oxides usually puts it 0.2 to 0.7 eV under the highest, and with nitrogen can put it further. Its conduction edge passes over up to as many empty levels that are spread over fewer than ten atoms.", "run_times": ["r²SCAN and HSE06 on the channel's crystal (4 atoms): 11 s on 16 vCPUs (Intel Xeon).", "melt, quench and vibrations of the glass with PET-MAD, 6 runs (104 atoms): 1,725 to 2,470 s each on 4 vCPUs (AMD EPYC).", "r²SCAN relaxation of the glass in the DFT code, 6 runs (104 atoms): 177 to 760 s each on 16 vCPUs (Intel Xeon).", "levels of the glass in the DFT code, once with HSE06 and twice with dielectric-dependent PBE0, 6 runs (104 atoms): 423 to 612 s each on 16 vCPUs (Intel Xeon).", "melt and quench of the insulator on the channel with PET-MAD, 10 runs (285 atoms): 744 to 4,733 s each on 16 vCPUs (AMD EPYC, Intel Xeon).", "r²SCAN relaxation of the stack in the DFT code, 10 runs (375 atoms): 665 to 1,162 s each on 16 vCPUs (Intel Xeon)."]}